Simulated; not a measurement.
{"formula": "Ca2ZnIn", "space_group": "P4/mmm", "property": "orbital make-up of the electronic states", "method": {"name": "r²SCAN, with Löwdin's projections of the states", "program": "our DFT code", "known_error": "In our tests on 61 crystals, our DFT code and VASP agreed within 0.05 eV on a centre and 1 point on a share nine times in ten, but another choice of orbitals often changes a share by 10 to 60% of itself, and typically moves a centre by 0.1 eV, or by 0.3 for an early metal's d and 0.7 for a metal's p."}, "notes": ["Our DFT code projects the states on free atoms' orbitals, made orthogonal by Löwdin's method, and our own script averages over energy, so counts and shares are approximate.", "A shell's centre is the mean energy of the middle 80% of its filled states, over all its element's atoms, and its marks are the means around their 10% and 90% points. Its count includes its share of the bonds, so a formally empty shell has one too.", "In our tests against measurement (in arXiv:1505.05245 and arXiv:2007.11150), r²SCAN put the d states of Zn and Cd 1.6 to 3.2 eV too high.", "Energies are from the Fermi level, and states are counted down to −17 eV. A shell may have gaps between its marks, so its centre is a mean and needn't be a level. Weight in a distant band can pull a mark far out, and the centre too.", "Densities of states are of both spins, and are converged to about 5%, except beside narrow peaks and in dips. Those at the Fermi level are averaged over about 0.1 eV, so beside a steep edge they take in its tail.", "The rest of the states lies in shells that aren't named, such as most elements' outer s, or in no orbital, as between the atoms. Most metals' empty p shells aren't projected on, so their neighbours' counts and shares take in part of that weight.", "The empty d shell of Ca is projected on for the shares, and not for the counts.", "The d shell of Ca is wide enough to take in part of the neighbours' states, so its weight at the Fermi level can be too high.", "These states are calculated without spin–orbit coupling, which would split In 5p."], "values": {"filled_shells": {"Zn 3d": {"electrons_per_atom": 10.0, "centre_eV": -7.17, "lower_mark_eV": -7.2, "upper_mark_eV": -7.1}, "In 5s": {"electrons_per_atom": 1.6, "centre_eV": -5.11, "lower_mark_eV": -6.7, "upper_mark_eV": -2.3}, "In 5p": {"electrons_per_atom": 2.9, "centre_eV": -1.4, "lower_mark_eV": -4.3, "upper_mark_eV": -0.3}}, "states_at_the_fermi_level_per_eV_per_atom": 0.51, "mean_states_per_eV_per_atom_in_ranges_from_the_fermi_level": {"−1.5 to 0 eV": 0.64, "−0.3 to 0 eV": 0.6, "0 to 0.3 eV": 0.41, "0 to 1.5 eV": 0.43}, "shares_at_the_fermi_level_percent": {"Ca 3d": 45, "In 5p": 31, "In 5s": 2, "the rest": 22}, "states_at_the_fermi_level_per_eV_per_atom_of_its_element": {"Ca 3d": 0.46, "Zn 3d": 0.006, "In 5s": 0.044, "In 5p": 0.64}}, "structure": {"cell": {"a": 3.674, "c": 7.79}, "sites": [["Ca", "2g", 0, 0, 0.2327], ["Zn", "1c", 0.5, 0.5, 0], ["In", "1d", 0.5, 0.5, 0.5]], "relaxed_in": "r²SCAN", "starting_structure": "a calculated one from the Alexandria database"}, "ground_state": {"method": "r²SCAN", "program": "our DFT code", "energy_above_hull_meV_per_atom": 30, "magnetic_order": "none"}, "notes_on_the_results": {"notes": ["Within 1.5 eV of the Fermi level the density of states, per eV and atom and averaged over about 0.1 eV, is highest (0.78) at −0.90 eV. It stays above half of that from −1.43 to +0.13 eV. Within 1.5 eV of the Fermi level it is lowest (0.37) at the lower end of that range.", "The remaining notes are on the crystal's structure and ground state.", "The crystal's relaxation began in space group Pmmm with 4 atoms in the primitive cell, and ended within 0.03 Å of the higher symmetry of space group P4/mmm."]}, "run_times": {"this_property": ["Our DFT code, r²SCAN single point with density of states, 2 runs (4 atoms, 500 k-points, 2,916-point k-mesh for the density of states): 23 to 26 s each on 4 vCPUs (AMD EPYC).", "Of these, the runs added for the analysis of the shells (methods run: r²SCAN) used 92 vCPU-seconds.", "Of these, the runs added for the analysis of the Fermi level (methods run: r²SCAN) used 1.7 vCPU-minutes.", "A calculation may also rest on runs that weren't added for it."]}}